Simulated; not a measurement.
{"reaction": "Si(NEtMe)(OMe)3 → SiH(OMe)3 + MeN=CHMe", "what": "β-Hydride elimination from NEtMe in (ethylmethylamino)trimethoxysilane, in the gas", "ligands": {"NEtMe": "ethylmethylamido", "OMe": "methoxo"}, "about": "Each species is calculated as one uncharged molecule in vacuum, in its lowest form found, whatever its form in a real solid, liquid or vapour. Molecules are chosen to fill series, and some have never been made.", "series": ["β-Hydride elimination from NEtMe in M(NEtMe)(OMe)3, in the gas", "β-Hydride elimination from X in Si(OMe)3X, in the gas", "β-Hydride elimination from NEtMe in Si(NEtMe)Z3, in the gas"], "method": {"program": "The DFT code, in Gaussian basis sets, with all electrons and scalar relativity (X2C).", "structures": "Shapes, conformers and spins were searched with the learned potential OrbMol-v2. The lowest few of each spin were then relaxed in PBE0-D3(BJ), which also gave the harmonic vibrations. That used x2c-TZVPPall on C and H, and the energies' basis on other atoms.", "energies": "Single points on those structures, each with a search for lower electronic states, in x2c-TZVPPall (quadruple zeta from K on) with added diffuse functions, and with no counterpoise correction. Open shells are unrestricted, and so is a singlet where that lowers it. Each species has the spin that is lowest in ωB97M-V, which is the main method. ωB97M(2) is a double hybrid.", "CCSD(T)": "On restricted Hartree–Fock orbitals, in x2c-TZVPPall, plus MP2's change on going to x2c-QZVPPall with added diffuse functions. Hf to Hg instead have cc-pwCVTZ-PP and cc-pwCVQZ-PP, with core potentials. The valence is correlated, with any shells just under it, and the rest is frozen. It isn't extrapolated to a complete basis.", "thermal_terms": "An ideal gas at 1 bar, of rigid rotors with PBE0-D3(BJ)'s unscaled harmonic vibrations. The entropy of modes under about 100 cm⁻¹ is damped by Grimme's formula. Only one conformer counts, so entropies and free energies of floppy molecules are rough. All the methods share these terms, and the spin–orbit shift.", "charges_and_bond_orders": "Intrinsic charges and spin populations come from the DFT code's own form of intrinsic atomic orbitals, and bond orders are Wiberg–Mayer indices in similar orbitals.", "spin_orbit_coupling": "Only degenerate radicals' first-order lowering is counted, from their PBE0 orbitals, or for a free atom from the DFT code's built-in PBE atom."}, "check_against_measurements": "This kind of step is unchecked, as the check had no such case. On 16 measured enthalpies of reductive elimination (of H2, CH4, SiH4 or a halogen, mostly from groups 13 and 14), ωB97M-V is off by a mean of 11 kJ/mol (3.7%), and passes the marks that were set beforehand.", "check_of_the_search": "Of 139 random reactions that were searched again, with 2.5 times the effort and other random starts, 0 of 263 species and 2 of 32 saddles came out over 4 kJ/mol lower. The largest fall in a barrier was 41 kJ/mol (13%). The reaction enthalpies moved by a mean of 0.1 kJ/mol (0.04%). That leaves out 1 whose repeat hadn't ended.", "products_less_reactants": {"enthalpy_at_298_K_kJ_per_mol": {"ωB97M-V": 150.5, "PBE0-D3(BJ)": 154.0, "r²SCAN-D4": 146.9, "ωB97M(2)": 147.7, "CCSD(T)": 147.1}, "agreement": "The 5 values agree on its sign. They span 7 kJ/mol, or 5% of ωB97M-V's.", "its_parts_kJ_per_mol": {"ωB97M-V electronic energy": 167.5, "spin–orbit shift": 0.0, "PBE0-D3(BJ) zero-point energy": -18.3, "heating to 298 K": 1.3}, "PBE0-D3(BJ)_entropy_at_298_K_J_per_mol_K": 187, "ωB97M-V_Gibbs_energy_at_1_bar_kJ_per_mol": {"298 K": 95, "500 K": 55, "700 K": 16}, "D3(BJ)_dispersion's_part_of_PBE0's_value_kJ_per_mol": 20.8}, "barrier": {"path": "One step, in the reactant's spin, in which a hydrogen moves from the ligand's β carbon to the centre, through a four-membered ring. No other mechanism was searched, and one may be faster.", "search": "It's the lowest found in 40 tries with the learned potential OrbMol-v2, refined in PBE0-D3(BJ). Only the potential's own saddle, which lies close by, was followed downhill to both sides.", "check_against_measurements": "This reaction counts as unchecked, as the check had too few cases like it. A check on 9 measured activation energies (of β-hydride elimination from alkyls of B, Al and Ga, and of the decay of SiH4, Si2H6 and GeH4) missed its marks, as only 5 gave a saddle in PBE0. With ωB97M-V added for such saddles, 9 of the same cases give one, and ωB97M-V is off by a mean of 10 kJ/mol (6.3%), and most on Si2H6, whose saddle lies under its products. Its changes between like molecules are 83% off, and too few are clear for a verdict.", "from_the_separate_reactants_to_the_saddle_without_tunnelling": {"enthalpy_at_298_K_kJ_per_mol": {"ωB97M-V": 303.2, "PBE0-D3(BJ)": 295.2, "r²SCAN-D4": 283.6, "ωB97M(2)": 306.0, "CCSD(T)": 309.0}, "agreement": "The 5 values agree on its sign. They span 25 kJ/mol, or 8% of ωB97M-V's.", "its_parts_kJ_per_mol": {"ωB97M-V electronic energy": 319.9, "spin–orbit shift": 0.0, "PBE0-D3(BJ) zero-point energy": -14.9, "heating to 298 K": -1.7}, "PBE0-D3(BJ)_entropy_at_298_K_J_per_mol_K": -14, "ωB97M-V_Gibbs_energy_at_1_bar_kJ_per_mol": {"298 K": 307, "500 K": 309, "700 K": 310}, "D3(BJ)_dispersion's_part_of_PBE0's_value_kJ_per_mol": -0.5}, "saddle_in_PBE0-D3(BJ)": {"imaginary_wavenumber_cm⁻¹": 651, "breaking": [{"bond": "C–H", "length_Å": 1.886, "order": 0.2}, {"bond": "Si–N", "length_Å": 1.852, "order": 0.53}], "forming": [{"bond": "Si–H", "length_Å": 1.679, "order": 0.47}], "moving_hydrogen's_intrinsic_charge_e": -0.28, "centre's_intrinsic_charge_e": 1.58, "atoms_Å": "Si 0.000 0.000 0.000; C -1.263 -0.167 -3.529; C -0.295 -0.072 -2.413; N -0.048 -1.024 -1.543; C -0.763 -2.280 -1.547; H -0.759 -0.627 -4.386; H -2.131 -0.773 -3.277; H -1.578 0.830 -3.832; H -0.766 1.099 -1.012; H 0.435 0.726 -2.476; H -0.257 -2.946 -0.852; H -1.798 -2.164 -1.203; H -0.766 -2.733 -2.540; C 0.679 -1.376 2.246; O 0.711 -1.267 0.852; H -0.333 -1.571 2.611; H 1.046 -0.470 2.746; H 1.326 -2.206 2.545; C -2.474 0.879 0.779; O -1.418 -0.039 0.864; H -3.069 0.792 1.691; H -2.119 1.908 0.680; H -3.122 0.665 -0.077; C 2.451 1.013 0.691; O 1.190 1.148 0.075; H 2.434 1.451 1.694; H 2.758 -0.032 0.769; H 3.186 1.558 0.094"}}, "rates": {"method": "Transition-state theory for this one path, with no tunnelling or recrossing. It's capped where the step or its reverse would outrun the collisions of hard spheres 5 Å across. It's the forward rate alone, in the high-pressure limit, so a small molecule at a reactor's pressure can be far slower, and a surface far faster. The rates aren't checked against measurements, and an error of 10 kJ/mol changes one 8-fold at 300 °C. The methods share their entropies, whose error can be tenfold too, and isn't in the spread.", "200 °C": {"log10_of_the_rate_per_s": {"ωB97M-V": -21.1, "PBE0-D3(BJ)": -20.2, "r²SCAN-D4": -18.9, "ωB97M(2)": -21.4, "CCSD(T)": -21.7}, "spread_across_methods_in_powers_of_ten": 2.8, "in_ωB97M-V": {"set_by": "the saddle", "ΔH_kJ_per_mol": 303, "log10_of_the_prefactor_of_exp(−ΔH/RT)_per_s": 12.4}}, "300 °C": {"log10_of_the_rate_per_s": {"ωB97M-V": -15.1, "PBE0-D3(BJ)": -14.4, "r²SCAN-D4": -13.3, "ωB97M(2)": -15.3, "CCSD(T)": -15.6}, "spread_across_methods_in_powers_of_ten": 2.3, "in_ωB97M-V": {"set_by": "the saddle", "ΔH_kJ_per_mol": 303, "log10_of_the_prefactor_of_exp(−ΔH/RT)_per_s": 12.5}}, "400 °C": {"log10_of_the_rate_per_s": {"ωB97M-V": -10.9, "PBE0-D3(BJ)": -10.2, "r²SCAN-D4": -9.3, "ωB97M(2)": -11.1, "CCSD(T)": -11.3}, "spread_across_methods_in_powers_of_ten": 2.0, "in_ωB97M-V": {"set_by": "the saddle", "ΔH_kJ_per_mol": 303, "log10_of_the_prefactor_of_exp(−ΔH/RT)_per_s": 12.6}}}, "species": [{"species": "Si(NEtMe)(OMe)3", "name": "(ethylmethylamino)trimethoxysilane", "formula": "C6H17NO3Si", "spin": "singlet", "starts_relaxed": {"by the learned potential": 40, "by DFT, until clearly higher": 3}, "in_PBE0-D3(BJ)": {"bonds_to_the_centre": [{"ligand": "NEtMe", "count": 1, "distances_Å": {"Si–N": 1.699}, "bond_order": 0.84, "relaxed_force_constant_N_per_m": 458, "ligand's_intrinsic_charge_e": -0.35}, {"ligand": "OMe", "count": 3, "distances_Å": {"Si–O": 1.637}, "bond_order": 0.75, "relaxed_force_constant_N_per_m": 466, "ligand's_intrinsic_charge_e": -0.46}], "angles_degrees": {"N–Si–O": [107, 109, 117], "O–Si–O": [105, 106, 114]}, "centre's_charge_e": {"intrinsic": 1.74, "Bader": 3.24}, "dipole_moment_D": 0.83, "highest_filled_level_eV": -6.37, "orbital_gap_eV": 6.19, "zero_point_energy_kJ_per_mol": 631.4, "entropy_at_298_K_J_per_mol_K": 537, "strongest_harmonic_infrared_bands_[cm⁻¹,km/mol]": [[1054, 143], [1144, 315], [1153, 257], [1217, 294], [3120, 125]], "atoms_Å": "Si 0.000 0.000 0.000; C -3.011 1.912 -0.624; C -1.517 2.191 -0.691; N -0.717 1.059 -1.118; C -0.817 0.743 -2.523; H -3.410 1.612 -1.594; H -3.218 1.113 0.091; H -3.554 2.804 -0.305; H -1.160 2.509 0.290; H -1.328 3.027 -1.378; H -0.506 1.599 -3.136; H -1.836 0.474 -2.828; H -0.172 -0.100 -2.770; C 2.331 -0.203 -1.296; O 1.198 -0.831 -0.743; H 2.962 -0.970 -1.748; H 2.054 0.522 -2.069; H 2.910 0.319 -0.529; C -1.631 -2.120 -0.107; O -0.971 -1.140 0.656; H -0.917 -2.764 -0.629; H -2.228 -2.736 0.567; H -2.301 -1.667 -0.845; C 0.825 0.408 2.522; O 0.511 0.916 1.245; H 1.040 1.251 3.179; H -0.007 -0.165 2.936; H 1.708 -0.238 2.485"}}, {"species": "SiH(OMe)3", "name": "trimethoxysilane", "formula": "C3H10O3Si", "spin": "singlet", "starts_relaxed": {"by the learned potential": 32, "by DFT, until clearly higher": 3}, "in_PBE0-D3(BJ)": {"bonds_to_the_centre": [{"ligand": "H", "count": 1, "distances_Å": {"Si–H": 1.477}, "bond_order": 0.85, "relaxed_force_constant_N_per_m": 290, "ligand's_intrinsic_charge_e": -0.2}, {"ligand": "OMe", "count": 2, "distances_Å": {"Si–O": 1.624}, "bond_order": 0.8, "relaxed_force_constant_N_per_m": 497, "ligand's_intrinsic_charge_e": -0.45}, {"ligand": "OMe", "count": 1, "distances_Å": {"Si–O": 1.636}, "bond_order": 0.75, "relaxed_force_constant_N_per_m": 469, "ligand's_intrinsic_charge_e": -0.47}], "angles_degrees": {"H–Si–O": [106, 110, 114], "O–Si–O": [106, 108, 113]}, "centre's_charge_e": {"intrinsic": 1.57, "Bader": 3.15}, "dipole_moment_D": 1.27, "highest_filled_level_eV": -8.22, "orbital_gap_eV": 8.08, "zero_point_energy_kJ_per_mol": 360.3, "entropy_at_298_K_J_per_mol_K": 430, "strongest_harmonic_infrared_bands_[cm⁻¹,km/mol]": [[875, 225], [897, 215], [1148, 541], [1218, 302], [3023, 134]], "atoms_Å": "Si 0.000 0.000 0.000; H 0.276 -0.875 -1.157; C 1.457 1.952 1.131; O 1.268 1.010 0.096; H 0.607 2.637 1.208; H 2.352 2.531 0.902; H 1.593 1.454 2.094; C -1.751 1.474 -1.395; O -1.428 0.768 -0.219; H -1.520 0.891 -2.294; H -1.207 2.421 -1.449; H -2.820 1.685 -1.387; C -1.235 -1.589 1.790; O -0.129 -0.802 1.408; H -1.082 -1.913 2.819; H -1.325 -2.478 1.158; H -2.165 -1.020 1.731"}}, {"species": "MeN=CHMe", "name": "N-methylethanimine", "formula": "C3H7N", "smiles": "CC=NC", "spin": "singlet"}], "run_times": ["search over shapes, conformers and spins, with the learned potential OrbMol-v2, 3 runs (11 to 28 atoms): 27 to 134 s each on 4 vCPUs (AMD EPYC).", "PBE0-D3(BJ) relaxations and vibrations, in the DFT code (28 atoms): 166 s on 16 vCPUs (AMD EPYC).", "single points in four functionals, with PBE0's charges and bond orders, in the DFT code, 2 runs (28 atoms): 127 to 159 s each on 16 vCPUs (AMD EPYC).", "PBE0-D3(BJ) relaxations and vibrations, in the DFT code (17 atoms): 52 s on 8 vCPUs (AMD EPYC).", "single points in four functionals, with PBE0's charges and bond orders, in the DFT code (17 atoms): 43 s on 8 vCPUs (AMD EPYC).", "PBE0-D3(BJ) relaxations and vibrations, in the DFT code (11 atoms): 15 s on 4 vCPUs (AMD EPYC).", "single points in four functionals, with PBE0's charges and bond orders, in the DFT code (11 atoms): 34 s on 4 vCPUs (AMD EPYC).", "CCSD(T) in a triple-zeta basis, and MP2 in a quadruple-zeta one, in the DFT code, 2 runs (28 atoms): 38 to 47 s each on one H200.", "CCSD(T) in a triple-zeta basis, and MP2 in a quadruple-zeta one, in the DFT code (17 atoms): 108 s on 16 vCPUs (AMD EPYC).", "CCSD(T) in a triple-zeta basis, and MP2 in a quadruple-zeta one, in the DFT code (11 atoms): 12 s on 8 vCPUs (AMD EPYC).", "search for the saddle point, with the learned potential OrbMol-v2 (28 atoms): 1,005 s on 4 vCPUs (AMD EPYC).", "PBE0-D3(BJ) saddle search and vibrations, in the DFT code (28 atoms): 196 s on 16 vCPUs (AMD EPYC)."]}